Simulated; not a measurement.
{"formula": "C13H19AlCl2N2", "space_group": "C2/c", "property": "electric field gradients and quadrupole couplings", "method": {"name": "r²SCAN+rVV10", "program": "dft", "known_error": "In our tests on 74 crystals, 83 quadrupole couplings of various elements lay typically 10% from the measured ones, and within 25% four times in five, though small ones can be far off."}, "notes": ["The gradients are for atoms at rest. Vzz is the tensor's principal value of largest size. A coupling is the size of eQVzz/h, for the isotope's tabulated quadrupole moment Q (Stone, IAEA, INDC(NDS)-0833, 2021). A site's number counts its element's sites in the structure's order.", "Our tests had no ²H, and no ¹⁴N in a molecule. Where water or a CH₃, NH₃ or NH₄ group turns, a measured coupling is an average, and can be far smaller.", "The remaining notes are on the crystal's structure and ground state.", "In a crystal of molecules, the gap in r²SCAN+rVV10 was typically 35 to 45% narrower than by G₀W₀ in our tests."], "caution": "Some of these results are doubtful; see the notes after them.", "structure": {"cell": {"a": 13.049, "b": 10.959, "c": 11.649, "beta": 113.5}, "sites": [["N", "8f", 0.067, 0.0102, 0.2148], ["H", "4e", 0, 0.5656, 0.25], ["H", "8f", 0.0425, 0.4532, 0.4475], ["H", "8f", 0.0398, 0.2275, 0.4476], ["H", "8f", 0.1209, 0.0351, 0.5226], ["H", "8f", 0.1485, 0.146, 0.1577], ["H", "8f", 0.1621, 0.3983, 0.6835], ["H", "8f", 0.2133, 0.1209, 0.6526], ["H", "8f", 0.2149, 0.4762, 0.1276], ["H", "8f", 0.2436, 0.1268, 0.3896], ["H", "8f", 0.2638, 0.0051, 0.0957], ["Al", "4e", 0, 0.8705, 0.25], ["C", "4e", 0, 0.0793, 0.25], ["C", "4e", 0, 0.2136, 0.25], ["C", "4e", 0, 0.4669, 0.25], ["C", "8f", 0.0225, 0.2771, 0.3614], ["C", "8f", 0.0232, 0.4037, 0.3609], ["C", "8f", 0.1665, 0.0554, 0.2004], ["C", "8f", 0.1926, 0.0292, 0.6124], ["C", "8f", 0.2358, 0.4342, 0.6724], ["Cl", "8f", 0.1011, 0.2392, 0.9038]], "relaxed_in": "r²SCAN+rVV10", "starting_structure": "a measured one from the Crystallography Open Database"}, "values": {"sites": {"N": {"Vzz_1e21_V_per_m2": 5.43, "asymmetry": 0.49, "isotope": "14N", "quadrupole_coupling_size_MHz": 2.68, "highest_NQR_line_MHz": 2.34}, "H1": {"Vzz_1e21_V_per_m2": 2.85, "asymmetry": 0.05, "isotope": "2H", "quadrupole_coupling_size_MHz": 0.197, "highest_NQR_line_MHz": 0.15}, "H2": {"Vzz_1e21_V_per_m2": 2.91, "asymmetry": 0.05, "isotope": "2H", "quadrupole_coupling_size_MHz": 0.201, "highest_NQR_line_MHz": 0.153}, "H3": {"Vzz_1e21_V_per_m2": 2.86, "asymmetry": 0.07, "isotope": "2H", "quadrupole_coupling_size_MHz": 0.198, "highest_NQR_line_MHz": 0.152}, "H4": {"Vzz_1e21_V_per_m2": 2.8, "asymmetry": 0.03, "isotope": "2H", "quadrupole_coupling_size_MHz": 0.194, "highest_NQR_line_MHz": 0.146}, "H5": {"Vzz_1e21_V_per_m2": 2.64, "asymmetry": 0.05, "isotope": "2H", "quadrupole_coupling_size_MHz": 0.182, "highest_NQR_line_MHz": 0.139}, "H6": {"Vzz_1e21_V_per_m2": 2.79, "asymmetry": 0.02, "isotope": "2H", "quadrupole_coupling_size_MHz": 0.193, "highest_NQR_line_MHz": 0.146}, "H7": {"Vzz_1e21_V_per_m2": 2.76, "asymmetry": 0.03, "isotope": "2H", "quadrupole_coupling_size_MHz": 0.191, "highest_NQR_line_MHz": 0.144}, "H8": {"Vzz_1e21_V_per_m2": 2.75, "asymmetry": 0.04, "isotope": "2H", "quadrupole_coupling_size_MHz": 0.19, "highest_NQR_line_MHz": 0.144}, "H9": {"Vzz_1e21_V_per_m2": 2.79, "asymmetry": 0.03, "isotope": "2H", "quadrupole_coupling_size_MHz": 0.193, "highest_NQR_line_MHz": 0.146}, "H10": {"Vzz_1e21_V_per_m2": 2.82, "asymmetry": 0.03, "isotope": "2H", "quadrupole_coupling_size_MHz": 0.195, "highest_NQR_line_MHz": 0.148}, "Al": {"Vzz_1e21_V_per_m2": -1.94, "asymmetry": 0.74, "isotope": "27Al", "quadrupole_coupling_size_MHz": 6.86, "highest_NQR_line_MHz": 1.89}, "C1": {"Vzz_1e21_V_per_m2": 3.52, "asymmetry": 0.13}, "C2": {"Vzz_1e21_V_per_m2": 1.89, "asymmetry": 0.85}, "C3": {"Vzz_1e21_V_per_m2": 3.37, "asymmetry": 0.02}, "C4": {"Vzz_1e21_V_per_m2": 2.94, "asymmetry": 0.19}, "C5": {"Vzz_1e21_V_per_m2": 3.0, "asymmetry": 0.14}, "C6": {"Vzz_1e21_V_per_m2": 2.91, "asymmetry": 0.29}, "C7": {"Vzz_1e21_V_per_m2": 0.62, "asymmetry": 0.62}, "C8": {"Vzz_1e21_V_per_m2": 0.5, "asymmetry": 0.16}, "Cl": {"Vzz_1e21_V_per_m2": 11.1, "asymmetry": 0.2, "Vzz_axis": "towards a neighbouring Al", "isotope": "35Cl", "quadrupole_coupling_size_MHz": 21.8, "highest_NQR_line_MHz": 11.0}}}, "ground_state": {"method": "r²SCAN+rVV10", "program": "dft", "energy_above_hull_meV_per_atom": 137, "magnetic_order": "none"}, "notes_on_the_results": {"notes": ["By Löwdin's projections, Cl's p orbital along the axis of Vzz holds 1.71 electrons, and the two across it 1.90 each on average. These counts move charge from anions to cations, so they compare only between sites with like neighbours, and to about 0.03 electron. In our tests an imbalance of under 0.2 electron followed the gradient poorly.", "Where the asymmetry is near 1, Vzz's sign and axis say little.", "The remaining notes are on the crystal's structure and ground state.", "Its volume ends 6% smaller than in the measured structure from which it began. The calculation leaves out thermal and zero-point expansion."]}, "run_times": {"this_property": ["r²SCAN+rVV10 single point with electric field gradients (74 atoms, 60 k-points): 18 s on 16 vCPUs (AMD EPYC).", "r²SCAN+rVV10 single point (74 atoms, 60 k-points): 31 s on 16 vCPUs (AMD EPYC).", "Together these used 13 vCPU-minutes."]}}